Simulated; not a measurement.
{"formula": "CaMg3SiN4", "space_group": "I4_1/a", "property": "point defect", "of": {"defect": "Sm on Ca's site"}, "method": {"name": "r²SCAN supercell at one k-point, searched from several starting structures in PBEsol, corrected for its size, and set against HSE06's band edges, with the 4f electrons of Sm held in the core, as many as Sm³⁺ has", "program": "VASP 6.6.1, with our DFT code for the band edges and the permittivity, and pydefect 0.10.1 for the correction", "known_error": "This sort of defect wasn't checked systematically, but donors' levels deeper than 0.1 eV were 0.4 eV from measured ones on average, and anion vacancies' 0.6 eV; any level at which the 4f shell of Sm gains or loses an electron is missing, and so is any charge that needs one; formation energies were 0.5 eV off for Schottky and Frenkel pairs, nearly all in halides, and a like calculation of neutral oxygen vacancies was 0.8 eV off."}, "notes": ["Charges from +1 to −3 were calculated, in a supercell of 72 atoms whose images lie 10.5 Å apart. There, at one mean-value k-point, away from Γ, VASP relaxed 19 defect structures with PBEsol, and then, with r²SCAN, the best at each charge that the defect held. A relaxation stops, often at its first step in the second functional, once it is predicted to gain under 4 meV more in the first or 8 meV in the second, and that gain is counted. One that runs out of steps may have up to 50 meV left. The size correction (after Kumagai and Oba) uses a static permittivity of 12.6 to 15.0 by axis.", "The 4f electrons of Sm are held in the core, so any band edge, level or trapping that they would bring is left out.", "The remaining notes are on the crystal's structure and ground state.", "The gap in r²SCAN is typically 20 to 30% too narrow, by our tests."], "caution": "Some of these results are doubtful; see the notes after them.", "values": {"host_band_gap_eV": 3.7, "stable_charges": [1, 0], "further_charges_may_be_stable": true, "transition_levels": [{"charges": "+1/0", "above_valence_band_eV": 3.18, "below_conduction_band_eV": 0.53, "kind": "electron localised at the defect"}], "formation_energy_with_fermi_level_at_valence_band_top_eV": {"+1": -2.0, "0": 1.18, "-1": 5.44, "-2": 9.53}, "formation_energy_with_fermi_level_in_mid_gap_eV": -0.14, "growth_for_these_energies": {"favours_the_defect": "most", "chemical_potentials_from_elements_at_0_K_eV": {"Sm": -1.19, "Ca": -0.71}, "in_equilibrium_with": ["elemental Mg", "solid Mg₃N₂ from the Materials Project", "solid MgSiN₂ from the Materials Project", "solid SmN from the Materials Project"]}, "unpaired_electrons_outside_4f_shells": {"+1": 0, "0": 1}, "capture_of_a_carrier": {"charge_before": 0, "captures": "hole", "zero_phonon_line_eV": 3.18, "relaxation_energy_eV": 0.67, "mean_phonon_energy_meV": 56, "huang_rhys_factor": 12.1, "classical_barrier_to_nonradiative_capture_eV": 2.33, "emission_peak_if_radiative_eV": 2.5, "emission_width_at_300_K_eV": 0.51}}, "structure": {"origin_choice": 2, "cell": {"a": 11.376, "c": 13.413}, "sites": [["Ca", "16f", 0.2255, 0.0148, 0.4037], ["Mg", "16f", 0.0067, 0.3841, 0.3221], ["Mg", "16f", 0.0155, 0.0886, 0.0605], ["Mg", "16f", 0.0294, 0.094, 0.5612], ["Si", "16f", 0.0399, 0.0693, 0.8032], ["N", "16f", 0.0398, 0.3992, 0.9137], ["N", "16f", 0.0539, 0.4289, 0.699], ["N", "16f", 0.0877, 0.4226, 0.1843], ["N", "16f", 0.0992, 0.42, 0.4537]], "relaxed_in": "r²SCAN", "starting_structure": "a measured one from the Crystallography Open Database"}, "ground_state": {"method": "r²SCAN", "program": "our DFT code", "energy_above_hull_meV_per_atom": 0, "magnetic_order": "none"}, "notes_on_the_results": {"notes": ["Aligned by the mean electrostatic potential, HSE06's valence-band top lies 0.58 eV below r²SCAN's, and its conduction-band bottom 0.02 eV above r²SCAN's, whose gap is 3.10 eV with the supercell's settings. Unless it is said below, a deep level stays put while those edges move, so its depth changes by that edge's shift.", "At the level (+1/0) the electron is localised on a single Sm (one with 7 N neighbours). Its energy is taken from the orbital that it fills, in the distorted cell with that orbital empty, since r²SCAN would spread it out, and moves with the conduction-band bottom from r²SCAN to HSE06. It isn't known whether the defect can turn negative, since no starting structure put a second electron into the first one's distortion.", "At a charge of +1, it has 6 N at 2.47 to 2.88 Å and 3 Mg at 3.07 to 3.15 Å, where Ca had 6 N at 2.53 to 2.91 Å and 3 Mg at 3.06 to 3.08 Å. At a charge of 0 the defect has the localised electron. 64% of its orbital is on one Sm, with 17% in all on two Ca nearby. The Sm's 7 bonds to N, of 2.47 to 3.16 Å, change by between −0.04 and +0.15 Å.", "At a charge of 0 the defect can capture a hole from the valence-band top, which frees 3.18 eV. The atoms then move, by 2.0 amu^½ Å in mass-weighted distance, and give 0.67 eV to phonons, so the emission peaks at 2.50 eV. Of that relaxation, 0.30 eV is the correction for the cell's size, mostly for the ions' polarisation beyond it. The motion and its forces are only those within the cell. By the forces that set off that motion, the phonons' mean energy is 56 meV, and so the Huang–Rhys factor is 12. That makes the band 0.46 eV wide at half its height in the cold, and 0.51 eV at 300 K. The two states' parabolas cross 2.3 eV up, which is the classical barrier to capture without light. Any error in HSE06's gap passes into these energies. Stiff modes rule the phonons' mean energy, so the Huang–Rhys factor is a lower bound. This isn't the light of a transition within Sm's own d or f shells, which wasn't calculated. The hole is taken from its band's edge, though by this method it first traps itself in this crystal, by 0.24 eV, which would lower the zero-phonon line by as much. In our tests in GaN, this method's emission peaks were 0.15 to 0.9 eV too low.", "With the Fermi level at the valence-band top, the formation energy is 13.97 eV at a charge of −3. By these runs that charge is never stable, and in a larger cell the defect may not keep it.", "N₂ is taken as no richer than at 1000 K and 1 bar, and all else is at 0 K. With the Fermi level less than 2.00 eV above the valence-band top its energy is below zero, so it would form until it had pushed the Fermi level back.", "Only the nearest neighbours are listed, so longer bonds may be left out. HSE06 often makes so wide a gap too narrow, by a few tenths of an eV or, in the widest, by over 2 eV, so levels may lie further from one edge or both than is given, and one just inside the true gap may be missed. The edges' error also passes into the formation energies of charged states, and of those with a shallow or localised carrier."]}, "run_times": {"this_property": ["Our DFT code, r²SCAN single point (72 atoms, 16 k-points): 9 s on 16 vCPUs (AMD EPYC).", "Our DFT code, HSE06 single point with band energies (72 atoms, 2×2×2 k-mesh, bands at 1 k-point): 2.9 min on 32 vCPUs (AMD EPYC).", "Our DFT code, r²SCAN single point with band energies (72 atoms, 3×3×3 k-mesh, bands at 4 k-points): 15 s on 16 vCPUs (AMD EPYC).", "Our DFT code, r²SCAN DFPT Γ-point phonons, permittivity and Born charges with their ground state (72 atoms, 16 k-points, further k-points of its own for the field's response): 6.1 min on 16 vCPUs (AMD EPYC).", "pydefect, finite-size charge corrections, 25 runs: 2 s each on 4 vCPUs (AMD EPYC), summing to 50 s.", "Its runs, timed or not, include those on the perfect crystal, and any on an element, but not those behind its hull of competing phases."]}}